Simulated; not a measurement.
{"what": "The least recoil energy that knocks F off a surface, as in sputtering and in the ion step of plasma atomic layer etching", "surface": "bare cubic TaN(100), then modified (added F: 4 in the cell, or 5.2 per nm²)", "kick": "It's given to the F atom, along the outward normal.", "series": "Other records change the material, its ending, the modifier, its coverage, the kicked atoms or the angle.", "method": "Born–Oppenheimer molecular dynamics in plane-wave PAW DFT, with r²SCAN in VASP, a cutoff of 400 eV and no dipole correction. It has a shifted 2×2 mesh, Gaussian smearing of 0.2 eV, whose free energy it follows, and the PAW files F, N and Ta_pv.", "search": "The kicked atoms are given one common velocity, and the rest start still, at 0 K. Velocity Verlet moves them on VASP's forces, with no thermostat and a time step that keeps each move under about 0.1 Å. As bonds stretch, the electrons are solved again from spin-polarised starts, and a lower state is taken. A trial near the threshold then goes back to about where that state became the lower. The energy that it still gains is added to the outward motion of the kicked atoms and their ligands. A trial ends once the leading atom has turned back, or has come clear, with whatever it carries, by 2.5 Å more than the covalent radii's sum and at least 4 Å, or by 0.8 Å less once it's over the whole slab and pulled by under 0.2 eV/Å. One that does neither in 1.6 ps or 700 steps, or that nears the slab's next image, counts as not leaving. One that is clear counts as leaving if it has energy to spare. That is its kinetic energy along the normal, less the binding that remains and the numerical drift of the total energy, of which a hot molecule, or one with atoms that weren't kicked, is charged only its rise's share. The binding comes from the slab and the fragment calculated apart, each neutral and as it stands. Kicks are tried until one that takes it off and one that doesn't lie within 6%. That assumes that a stronger kick never does less, which can fail where the atom runs into others or can take them with it. Where that seemed likely, a weaker kick was tried too.", "limits": "This is one site and one direction, and counts only the first flight. What leaves is taken to be neutral, and the electrons stay in their lowest state that was found. Their total spin is free to change, which a real flight may be too quick for, and would then cost more. There are no vibrations, which would spread the threshold, and no spin–orbit coupling, which would lower it for a heavy open-shell atom. It isn't the ion energy at which sputtering begins, since an ion passes on only part of its energy, and that has to be turned outwards.", "check_against_measurements": "Three thresholds in r²SCAN were checked against electron-beam damage. A threshold's largest part is the energy to free an atom, which was checked by 24 elements' cohesive energies, without zero-point or spin–orbit terms. In r²SCAN those are a mean of 0.36 eV (6%) off, and the differences between elements 0.51 eV (25%), of which 94% have the right sign. The three thresholds meet the marks that were set beforehand, and those differences miss theirs, of 20%. Neither check has a surface of this sort, so it's unchecked.", "slab": "Ta₃₂F₄N₃₂, over 77 Å². The slab was cut from the bulk crystal, with 4 atomic layers. The lowest 2 are held at the bulk's places. The modified layer is the lowest, in r²SCAN+rVV10 in our DFT code, of those that learned potentials proposed after 7,007 trial structures. A plasma leaves a layer that is less ordered, and often thicker. A search found a rearranged form of the unmodified surface that r²SCAN+rVV10 puts 0.93 eV a cell lower, which wasn't used. Its lattice is r²SCAN+rVV10's, from our DFT code. Its free atoms were relaxed in r²SCAN in VASP, to a largest force of 0.03 eV/Å.", "threshold_in_r²SCAN": {"eV": 6.0, "between_eV": [5.886, 6.21], "found": "where the spare energy vanishes, by interpolation", "the_F_leaves_just_above_it_as": "F", "ratio_to_the_frozen_removal_energy": 1.0}, "doubts": ["Some of these results are doubtful; see the notes after them."], "the_kicked_atoms": {"about": "In r²SCAN, before the kick. Bonds are judged by distance, up to 1.25 times the covalent radii's sum, but none is counted between a compound's cations, and only one for an H on a non-metal. Bader's charges scatter by about 0.1 e between like atoms.", "kicked_mass_Da": 19.0, "depth_of_the_F_under_the_highest_atom_Å": 0.0, "bonds_to_the_rest_Å": {"F–Ta": [1.91]}, "Bader_charges_e": {"the_kicked_F": -0.67, "mean_of_the_atoms_that_hold_it": {"Ta": 2.3}}, "the_slab's_moment_μB": 3.56}, "frozen_removal_energy": {"about": "The energy to take the kicked atoms far away with every atom frozen, theirs and the slab's, as single points on the r²SCAN structure. The slab and the free atoms are each neutral, and each the lowest that a few starting spins led to. The other methods start from r²SCAN's electronic states, and only rVV10 has long-range dispersion. Nothing relaxes, so it's more than a desorption energy.", "eV": {"r²SCAN": 6.01, "r²SCAN+rVV10": 6.07, "PBEsol": 6.18, "RPBE": 5.62}, "the_methods": "agree that it costs energy", "spread_eV": 0.56, "spread_%_of_r²SCAN's": 9.3, "moments_in_r²SCAN_μB": {"free F": 1, "the slab that is left": 0.35}}, "trials_in_r²SCAN": [{"kick_eV": 5.886, "outcome": "F comes clear, but would fall back", "after_fs": 53, "steps_calculated": 34, "highest_rise_Å": 2.48, "kinetic_energy_along_the_normal_eV": 0.98, "binding_that_remains_eV": 1.1, "spare_eV": -0.13, "gained_by_changes_of_spin_state_eV": 0.02, "drift_of_the_total_energy_%_of_the_kick": 0.1}, {"kick_eV": 6.21, "outcome": "F leaves", "after_fs": 62, "steps_calculated": 33, "highest_rise_Å": 2.93, "kinetic_energy_along_the_normal_eV": 1.13, "binding_that_remains_eV": 0.95, "spare_eV": 0.22, "gained_by_changes_of_spin_state_eV": 0.04, "drift_of_the_total_energy_%_of_the_kick": -0.7}, {"kick_eV": 8.717, "outcome": "F leaves", "after_fs": 41, "steps_calculated": 33, "highest_rise_Å": 2.95, "kinetic_energy_along_the_normal_eV": 3.63, "binding_that_remains_eV": 0.98, "spare_eV": 2.68, "drift_of_the_total_energy_%_of_the_kick": -0.4}], "the_slowest_flight_that_left": {"about": "In r²SCAN, after the kick of 6.21 eV. The rise, the kinetic energy and the pull are along the normal, for the centre of mass of the kicked atoms with any ligands that hung on them, less any that have broken away. Their moment is that within the PAW spheres, which hold only part of it.", "columns": ["fs", "rise_Å", "kinetic_energy_eV", "the_cell's_potential_energy_eV", "pull_back_eV_per_Å", "moment_μB"], "rows": [[7.09, 0.53, 4.76, 1.45, 3.59, 0.0], [15.59, 1.06, 3.07, 3.1, 2.65, 0.0], [24.29, 1.51, 2.11, 4.04, 1.67, 0.02], [36.88, 2.04, 1.53, 4.61, 0.66, 0.35], [51.23, 2.57, 1.24, 4.87, 0.33, 0.44]], "hardest_pull_eV_per_Å": 3.59, "at_a_rise_of_Å": 0.53, "as_F_comes_clear": {"angle_from_the_normal_deg": 4, "kinetic_energy_of_its_sideways_motion_eV": 0.0, "kinetic_energy_of_the_slab_eV": 0.08, "largest_move_of_an_atom_of_the_slab_Å": 0.21}}, "least_energy_of_a_particle_that_could_give_the_kick": {"about": "By the kinematics of one elastic head-on collision, from the r²SCAN threshold. They hold only for one direct hit from behind the atom, as by an electron that has crossed a thin foil, and aren't thresholds for a plasma's ions.", "an_ion_eV": {"He": 10.4, "Ne": 6.01, "Ar": 6.87, "Kr": 9.96, "Xe": 13.6}, "an_electron_keV": 49.6}, "tests_of_the_method": {"The frozen removal energy in r²SCAN on a shifted 4×4 mesh": {"eV": 5.99, "difference_eV": -0.03, "difference_%": -0.4}, "The frozen removal energy in r²SCAN with harder or semicore PAW files at 600 eV": {"eV": 6.04, "difference_eV": 0.03, "difference_%": 0.5}}, "structure": {"about": "In Å, with atoms counted from 0.", "cell": [[8.774, 0.0, 0.0], [0.0, 8.774, 0.0], [0.0, 0.0, 22.5]], "symbols": ["Ta", "Ta", "Ta", "Ta", "Ta", "Ta", "Ta", "Ta", "N", "N", "N", "N", "N", "N", "N", "N", "Ta", "Ta", "Ta", "Ta", "Ta", "Ta", "Ta", "Ta", "N", "N", "N", "N", "N", "N", "N", "N", "Ta", "Ta", "Ta", "Ta", "Ta", "Ta", "Ta", "Ta", "N", "N", "N", "N", "N", "N", "N", "N", "Ta", "Ta", "Ta", "Ta", "Ta", "Ta", "Ta", "Ta", "N", "N", "N", "N", "N", "N", "N", "N", "F", "F", "F", "F"], "positions": [[2.194, 4.387, 2.0], [4.387, 6.581, 2.0], [2.194, 0.0, 2.0], [4.387, 2.194, 2.0], [6.581, 4.387, 2.0], [0.0, 6.581, 2.0], [6.581, 0.0, 2.0], [0.0, 2.194, 2.0], [4.387, 4.387, 2.0], [6.581, 6.581, 2.0], [4.387, 0.0, 2.0], [6.581, 2.194, 2.0], [0.0, 4.387, 2.0], [2.194, 6.581, 2.0], [0.0, 0.0, 2.0], [2.194, 2.194, 2.0], [4.387, 4.387, 4.194], [6.581, 6.581, 4.194], [4.387, 0.0, 4.194], [6.581, 2.194, 4.194], [0.0, 4.387, 4.194], [2.194, 6.581, 4.194], [0.0, 0.0, 4.194], [2.194, 2.194, 4.194], [6.581, 4.387, 4.194], [0.0, 6.581, 4.194], [6.581, 0.0, 4.194], [0.0, 2.194, 4.194], [2.194, 4.387, 4.194], [4.387, 6.581, 4.194], [2.194, 0.0, 4.194], [4.387, 2.194, 4.194], [6.747, 4.283, 6.385], [-0.104, 6.746, 6.385], [6.731, -0.065, 6.492], [-0.064, 2.344, 6.492], [2.344, 4.322, 6.493], [4.323, 6.731, 6.492], [2.36, -0.105, 6.385], [4.283, 2.359, 6.385], [0.166, 4.568, 6.395], [2.092, 6.502, 6.448], [0.181, 0.165, 6.395], [2.115, 2.091, 6.448], [4.568, 4.553, 6.396], [6.502, 6.478, 6.448], [4.553, 0.181, 6.395], [6.479, 2.114, 6.448], [0.012, 4.319, 8.441], [2.295, 6.525, 8.659], [-0.068, 0.011, 8.441], [2.139, 2.295, 8.66], [4.319, 4.399, 8.441], [6.526, 6.682, 8.66], [4.399, -0.068, 8.441], [6.682, 2.138, 8.659], [2.159, 4.422, 8.793], [4.423, 6.546, 8.792], [2.205, 0.012, 8.545], [4.4, 2.204, 8.545], [6.592, 4.4, 8.545], [0.013, 6.592, 8.545], [6.547, 0.035, 8.793], [0.036, 2.159, 8.792], [-2.09, 6.521, 10.559], [2.297, 2.133, 10.559], [6.522, 2.296, 10.559], [2.134, 6.683, 10.558]], "held_atoms": [0, 1, 2, 3, 4, 5, 6, 7, 8, 9, 10, 11, 12, 13, 14, 15, 16, 17, 18, 19, 20, 21, 22, 23, 24, 25, 26, 27, 28, 29, 30, 31], "kicked_atoms": [64], "direction_of_the_kick": [0, 0, 1], "moves_of_over_0.2_Å_by_the_end_of_the_trial_at_6.21_eV": {"N 45": [0.0, 0.0, 0.21], "F 64": [-0.07, 0.09, 2.93]}}, "notes_on_the_results": {"doubts": ["At 5.886 eV much binding remained where the trajectory stopped, 1.10 eV (19% of the kick). That usually means that the fragment still shares charge with the slab, which r²SCAN exaggerates. Any further loss to the slab is neglected.", "At 6.21 eV much binding remained where the trajectory stopped, 0.95 eV (15% of the kick). That usually means that the fragment still shares charge with the slab, which r²SCAN exaggerates. Any further loss to the slab is neglected.", "r²SCAN gives this metal's slab magnetic moments, which the real one probably lacks."]}, "run_times": ["r²SCAN relaxation in VASP (68 atoms): 1,598 s on 32 vCPUs (AMD EPYC).", "single point in VASP (r²SCAN), 9 runs (67 to 68 atoms): 282 to 2,174 s each on 32 vCPUs (AMD EPYC, Intel Xeon).", "single points of a free atom or molecule in VASP, in several spin states (r²SCAN), 2 runs (1 atoms): 45 to 84 s each on 16 vCPUs (AMD EPYC).", "a leg of a r²SCAN trajectory in VASP, 9 runs (68 atoms): 2,293 to 7,698 s each on 32 vCPUs (AMD EPYC, Intel Xeon).", "single points in VASP (r²SCAN, r²SCAN+rVV10, PBEsol, RPBE), 2 runs (67 to 68 atoms): 806 to 812 s each on 32 vCPUs (AMD EPYC).", "single points of a free atom or molecule in VASP, in several spin states (r²SCAN, r²SCAN+rVV10, PBEsol, RPBE) (1 atoms): 59 s on 16 vCPUs (AMD EPYC).", "r²SCAN single point in VASP, with Bader's charges by critic2 (68 atoms): 406 s on 32 vCPUs (AMD EPYC)."]}